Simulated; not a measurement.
{"formula": "Al3O3N", "space_group": "R-3m", "property": "point defect", "of": {"defect": "F on O's site"}, "method": {"name": "HSE06 supercell at one k-point, with the atoms held where r²SCAN left them after a search in PBEsol, and corrected for its size", "program": "VASP 6.6.1, with our DFT code for the band gap and the permittivities, and pydefect 0.10.1 for the correction"}, "notes": ["Charges from +1 to −1 were calculated, in a supercell of 84 atoms whose images lie 9.8 Å apart. There, at one mean-value k-point, away from Γ, VASP relaxed eleven defect structures with PBEsol, and then, with r²SCAN, the best at each charge that the defect held. A relaxation stops, often at its first step in the second functional, once it is predicted to gain under 4 meV more in the first or 8 meV in the second, and that gain is counted. One that runs out of steps may have up to 50 meV left. The size correction (after Kumagai and Oba) uses a static permittivity of 9.6 to 10.2 by axis.", "Only the nearest neighbours are listed, so longer bonds may be left out.", "The remaining notes are on the crystal's structure and ground state.", "The gap in r²SCAN is typically 20 to 30% too narrow, by our tests."], "caution": "Some of these results are doubtful; see the notes after them.", "structure": {"cell": {"a": 5.617, "c": 13.954}, "sites": [["Al", "3a", 0, 0, 0], ["Al", "6c", 0, 0, 0.3675], ["Al", "9d", 0.5, 0, 0.5], ["O", "18h", 0.1579, 0.8421, 0.0826], ["N", "6c", 0, 0, 0.2376]], "relaxed_in": "r²SCAN", "starting_structure": "a calculated one from the Materials Project"}, "values": {"host_band_gap_eV": 5.85, "stable_charges": [1, 0], "further_charges_may_be_stable": true, "transition_levels": [{"charges": "+1/0", "above_valence_band_eV": null, "below_conduction_band_eV": null}]}, "ground_state": {"method": "r²SCAN", "program": "our DFT code", "energy_above_hull_meV_per_atom": 57, "magnetic_order": "none"}, "notes_on_the_results": {"notes": ["VASP then ran HSE06 on two of the defect's structures and on the perfect cell, with the atoms held. Those are the states that were stable in r²SCAN or might become so, and the hybrid hasn't tested any other charge. The valence-band top is the perfect cell's highest level, moved by r²SCAN's step from its k-point to the true top, and the gap of 5.9 eV is HSE06's by our DFT code.", "As the Fermi level rises through the gap, the defect's charge goes from +1 to 0. (+1/0) isn't settled: at a charge of 0, the study in r²SCAN, with self-interaction taken out, traps its electron, and the hybrid binds it less than that study does, and by under 0.6 eV if at all, on a structure from that study. It isn't known whether the defect can turn negative.", "Counting from the valence-band top, the study from r²SCAN's energies, in the same gap, has (+1/0) at 4.83 eV. That study's energy at a charge of 0 isn't plain r²SCAN's, whose self-interaction tends to spread a carrier. The trapped electron's energy is taken from its orbital, as calculated in the same structure without that carrier. Not all of that study's levels are settled.", "At a charge of +1, it has 4 Al at 1.90 to 2.17 Å, where O had 4 Al at 1.84 to 1.97 Å.", "With self-interaction taken out, the study in r²SCAN traps an electron 1.02 eV from the conduction-band bottom, at a charge of 0. Methods can differ by half an eV or more on such a carrier, even on one structure.", "These further numbers aren't settled. A state at a charge of 0 isn't counted, since a carrier is bound less than in r²SCAN with its self-interaction taken out. If it is counted, then by HSE06's own states, at +1 and 0, (+1/0) lies 0.46 eV below the conduction-band bottom.", "No starting structure put a second electron into the first one's distortion, so a state with two may lie lower than any here, which would deepen its level or add one.", "HSE06 often makes so wide a gap too narrow, by a few tenths of an eV or, in the widest, by over 2 eV, so levels may lie further from one edge or both than is given, and one just inside the true gap may be missed.", "Another form of this crystal is 4 meV per atom lower, so this one may be unstable to a distortion that this supercell can't hold."], "on_the_method": {"known_error": "Twenty donors' levels were 0.13 eV from measured ones on average, but the eight deeper than 0.1 eV were 0.3 off and the worst 1.2."}}, "run_times": {"this_property": ["Our DFT code, r²SCAN single point (14 atoms, 4×4×4 k-mesh): 5 s on 4 vCPUs (AMD EPYC).", "Our DFT code, HSE06 single point (14 atoms, 50 k-points): 9 s on 16 vCPUs (AMD EPYC).", "Our DFT code, r²SCAN single point with band energies (14 atoms, 5×5×5 k-mesh, bands at 4 k-points): 9 s on 4 vCPUs (AMD EPYC).", "Our DFT code, r²SCAN DFPT Γ-point phonons, permittivity and Born charges with their ground state (14 atoms, 4×4×4 k-mesh, further k-points of its own for the field's response): 13 s on 16 vCPUs (AMD EPYC).", "pydefect, finite-size charge corrections, 17 runs: 2 to 8 s each on 4 vCPUs, summing to 73 s.", "Its runs, timed or not, include those on the perfect crystal, and the semilocal search for the defect's structures."]}}